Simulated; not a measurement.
{"formula": "HfO2", "space_group": "Pca2_1", "property": "Seebeck coefficient against doping and temperature", "of": {"carriers": "electrons"}, "method": {"name": "Boltzmann equation at a constant relaxation time, on r²SCAN's bands with spin–orbit coupling", "program": "The DFT code and BoltzTraP2 26.3.1", "known_error": "In our only tests with gaps over 1 eV in r²SCAN, on three oxides and TiCoSb, whose gaps reach 2.2 eV, it fell short of all 14 measured coefficients, typically by a third."}, "notes": ["BoltzTraP2 interpolated the bands from 338 k-points that symmetry leaves distinct, and misses further points near the edges by about 3 meV.", "Each mass is that of one parabolic band with as many electrons and the same conductivity or Seebeck coefficient.", "The values without an axis are for grains of all orientations side by side.", "While one sign of carrier conducts, the coefficient depends on how the relaxation time changes with energy, and not on its length. The second set of values has scattering in proportion to the density of states, which in doped crystals missed measurements by more, nearly always falling short, and sometimes had the wrong sign.", "Doping only moves the Fermi level in the static crystal's bands, which is crude at 10²¹ per cm³. Phonon drag and polarons are left out, and whether the crystal can be so doped or so heated isn't calculated.", "The remaining notes are on the crystal's structure and ground state.", "The gap in r²SCAN is typically 20 to 30% too narrow, by our tests."], "caution": "Some of these results are doubtful; see the notes after them.", "values": {"net_doping_per_cm3": [1e+18, 1e+19, 1e+20, 1e+21], "seebeck_coefficient_microvolt_per_K": {"300 K": [-682, -484, -289, -117], "600 K": [-776, -578, -380, -193], "900 K": [-827, -629, -431, -238]}, "seebeck_coefficient_with_scattering_by_density_of_states_microvolt_per_K": {"300 K": [-623, -426, -231, -70], "600 K": [-717, -518, -322, -141], "900 K": [-776, -577, -380, -192]}, "seebeck_coefficient_by_axis_microvolt_per_K": {"a": {"300 K": [-647, -449, -253, -85], "600 K": [-740, -541, -344, -163], "900 K": [-800, -602, -404, -216]}, "b": {"300 K": [-710, -512, -317, -138], "600 K": [-802, -604, -406, -215], "900 K": [-850, -652, -454, -259]}, "c": {"300 K": [-685, -486, -291, -116], "600 K": [-773, -575, -378, -189], "900 K": [-821, -623, -425, -231]}}, "conductivity_over_relaxation_time_1e18_per_ohm_m_s": {"300 K": [0.014, 0.14, 1.3, 12], "600 K": [0.011, 0.11, 1.1, 10], "900 K": [0.0098, 0.098, 0.98, 9.4]}, "conductivity_over_relaxation_time_by_axis_1e18_per_ohm_m_s": {"a": {"300 K": [0.0095, 0.095, 0.91, 6.1], "600 K": [0.0059, 0.059, 0.57, 4.7], "900 K": [0.0044, 0.044, 0.43, 3.9]}, "b": {"300 K": [0.0094, 0.095, 0.96, 10], "600 K": [0.0099, 0.099, 0.99, 9.9], "900 K": [0.0096, 0.096, 0.96, 9.6]}, "c": {"300 K": [0.022, 0.22, 2.2, 20], "600 K": [0.018, 0.18, 1.8, 17], "900 K": [0.015, 0.15, 1.5, 15]}}, "fermi_level_above_the_conduction_band_bottom_eV": {"300 K": [-0.14, -0.08, -0.02, 0.07], "600 K": [-0.34, -0.23, -0.1, 0.03], "900 K": [-0.57, -0.39, -0.21, -0.02]}, "conductivity_mass_in_electron_masses": {"300 K": [2.1, 2.1, 2.1, 2.3], "600 K": [2.5, 2.5, 2.5, 2.7], "900 K": [2.9, 2.9, 2.9, 3.0]}, "seebeck_mass_in_electron_masses": {"300 K": [4.3, 4.3, 4.3, 4.4], "600 K": [4.5, 4.5, 4.5, 4.5], "900 K": [4.4, 4.4, 4.4, 4.4]}, "highest_power_factor_over_relaxation_time_1e10_W_per_m_K2_s": {"300 K": 17, "600 K": 39, "900 K": 53}, "doping_at_that_power_factor_per_cm3": {"300 K": 6e+20, "600 K": 1e+21, "900 K": 1e+21}, "seebeck_coefficient_at_that_power_factor_microvolt_per_K": {"300 K": -147, "600 K": -193, "900 K": -238}, "gap_of_these_bands_eV": 4.89}, "structure": {"cell": {"a": 5.247, "b": 5.03, "c": 5.059}, "sites": [["Hf", "4a", 0.0325, 0.233, 0], ["O", "4a", 0.133, 0.43, 0.3604], ["O", "4a", 0.2321, 0.9612, 0.7499]], "relaxed_in": "r²SCAN", "starting_structure": "a calculated one from the Materials Project"}, "ground_state": {"method": "r²SCAN", "program": "dft", "energy_above_hull_meV_per_atom": 20, "magnetic_order": "none"}, "notes_on_the_results": {"notes": ["The bands have a gap of 4.89 eV, against a gap of 4.94 eV without spin–orbit coupling.", "Within 0.3 eV of their bottom, the conduction bands have minima at a point near k = (0.25, 0.43, 0.37) (4 valleys, with one spin), at a point near k = (0.29, 0.5, 0.35) (4 valleys, with one spin, 0.06 eV higher), at a point near k = (0.5, 0.5, 0.33) (2 valleys, with one spin, 0.15 eV higher), at the zone-boundary point k = (0, 0.5, 0.5) (one valley, with one spin, 0.15 eV higher) and further off at other points. Here k is in the reciprocal axes of the conventional cell. Valleys with a barrier of under 15 meV between them count as one. Where the coupling parts the spins, a valley that is named for a point may lie beside it.", "The highest power factor is sought among the dopings of 10¹⁷ to 10²¹ per cm³ that give the coefficient the carriers' own sign, and leave the Fermi level within 0.5 eV of the gap. At 600 and 900 K it is still rising at one of those limits.", "The remaining notes are on the crystal's structure and ground state.", "The crystal lies 20 meV per atom above another structure of this formula, a measured one (COD 1528988) in space group P2_1/c."]}, "run_times": {"this_property": ["r²SCAN+SOC single point with band energies, 4 runs (12 atoms, 96 k-points): from 34 s (bands at 63 k-points) to 60 s (bands at 126 k-points) on 16 vCPUs (AMD EPYC), summing to 3.1 min.", "BoltzTraP2, band interpolation and Boltzmann transport (12 atoms, 26 bands, 338 irreducible k-points): 12 s on 4 vCPUs (AMD EPYC).", "BoltzTraP2, band interpolation and search for valleys (12 atoms, 26 bands, 338 irreducible k-points): 5 s on 4 vCPUs (AMD EPYC).", "Together these used 51 vCPU-minutes."]}}